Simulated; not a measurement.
{"formula": "TlBi2O4Br", "space_group": "P4/mmm", "property": "electric field gradients and quadrupole couplings", "method": {"name": "r²SCAN", "program": "dft", "known_error": "In our tests on 74 crystals, 83 quadrupole couplings of various elements lay typically 10% from the measured ones, and within 25% four times in five, though small ones can be far off."}, "notes": ["The gradients are for atoms at rest. Vzz is the tensor's principal value of largest size. A coupling is the size of eQVzz/h, for the isotope's tabulated quadrupole moment Q (Stone, IAEA, INDC(NDS)-0833, 2021, and for Bi arXiv:2503.19488). The gradients are calculated with harder PAW data than usual, which can change the gradients at elements other than Bi by about a tenth.", "Spin–orbit coupling is left out, which can move the gradients at and beside Tl and Bi. In our tests it moved some heavy elements' by next to nothing, and Bi's in Bi₂Se₃ by over half.", "The remaining notes are on the crystal's structure and ground state.", "The gap in r²SCAN is typically 20 to 30% too narrow, by our tests.", "With spin–orbit coupling a gap in r²SCAN is usually too narrow, so it needn't be nearer the real one than the gap without."], "caution": "Some of these results are doubtful; see the notes after them.", "structure": {"cell": {"a": 3.88, "c": 9.307}, "sites": [["Tl", "1a", 0, 0, 0], ["Bi", "2h", 0.5, 0.5, 0.2678], ["Br", "1b", 0, 0, 0.5], ["O", "4i", 0, 0.5, 0.1498]], "relaxed_in": "r²SCAN", "starting_structure": "a calculated one, made by putting other elements into a structure from the Materials Project or the Crystallography Open Database and relaxing it with the learned potential PET-OMat"}, "values": {"sites": {"Tl": {"Vzz_1e21_V_per_m2": -3.85, "asymmetry": 0.0}, "Bi": {"Vzz_1e21_V_per_m2": -22.8, "asymmetry": 0.0, "Vzz_axis": "along c", "isotope": "209Bi", "quadrupole_coupling_size_MHz": 233, "highest_NQR_line_MHz": 38.8}, "Br": {"Vzz_1e21_V_per_m2": 4.11, "asymmetry": 0.0, "isotope": "79Br", "quadrupole_coupling_size_MHz": 30.7, "highest_NQR_line_MHz": 15.4}, "O": {"Vzz_1e21_V_per_m2": -3.24, "asymmetry": 0.87, "isotope": "17O", "quadrupole_coupling_size_MHz": 2.01, "highest_NQR_line_MHz": 0.542}}}, "ground_state": {"method": "r²SCAN", "program": "dft", "energy_above_hull_meV_per_atom": 0, "magnetic_order": "none"}, "notes_on_the_results": {"notes": ["By Löwdin's projections, Bi's p orbital along the axis of Vzz holds 0.67 electrons, and the two across it 0.55 each on average. These counts move charge from anions to cations, so they compare only between sites with like neighbours, and to about 0.03 electron. In our tests an imbalance of under 0.2 electron followed the gradient poorly.", "Where the asymmetry is near 1, Vzz's sign and axis say little."]}, "run_times": {"this_property": ["r²SCAN single point with electric field gradients (8 atoms, 256 k-points, 800 eV cutoff): 16 s on 4 vCPUs (Intel Xeon).", "r²SCAN single point (8 atoms, 256 k-points): 12 s on 4 vCPUs (Intel Xeon).", "Together these used 1.9 vCPU-minutes."]}}